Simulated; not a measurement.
{"film": "amorphous In–Ga–Zn oxide (In:Ga:Zn = 2:1:1)", "defect": "an oxygen vacancy", "method": "Plane-wave PAW DFT in VASP 6.6.1, with the potentials In_d, Ga_d_GW, Zn, O and H, at 450 eV, in a periodic amorphous cell of about 72 metal atoms, made self-consistent at the one k-point (¼, ¼, ¼). Each run begins with a rough one in PBEsol, which in a charged cell gives a BRMIX warning, as it starts from neutral atoms. Every run is a single point at a structure that r²SCAN relaxed in our DFT code, in a cell that a learned potential had quenched. A defect's structure is a minimum from a search about one site. It needn't be the lowest there, nor its charge the stable one. The cell has one defect for about 100 O, and a uniform background cancels any charge. Its O are matched to the perfect film's by the least movement, which also names any vacant site, and a distance from the defect is from the nearest of that site and its H. r²SCAN and LAK are meta-GGAs, and HSE06 is a screened hybrid. A shift is a core electron's binding energy, as XPS sees it, less its element's mean in the perfect cell. An initial-state shift has no hole, and is that of the depth of r²SCAN's 1s level, for the metals too. A shift with the hole comes from the cost in total energy of taking an electron from one atom's O 1s, In 3d, Ga 2p or Zn 2p shell and out of the cell, while the valence electrons relax, without spin, and the atoms and the other core electrons are held. That cost less the 1s level's depth is set against its mean over eight O, or two atoms of that metal, drawn at random from the perfect cell, and the difference is added to the initial-state shift. A defect's cell is aligned with the perfect one on the levels of the half of the atoms that lie furthest from the defect. The atoms described are any hydroxyl's O, the nearest metal to any H on metal and, where electrons are trapped, the nearby metal or pair of metals whose spheres gain most s electrons in r²SCAN. Beside an H, those must also match the metals that hold the electrons in our DFT code. If that leaves no O or no metal, the most changed one is added, which is that within 4 Å whose 1s level the defect moves most, up or down. In, Ga and Zn count as bonded to O within 2.65, 2.35 and 2.5 Å, and to H within 2.45, 2.2 and 2.25, and H to O within 1.3.", "film's_making": "The film is modelled by 8 cubic, periodic and stoichiometric cells of 171 atoms, with no surface and no hydrogen of their own. A learned potential cooled each from a melt, at 10 K/ps from 1,900 to 700 K, at no pressure. r²SCAN relaxed the cells to zero pressure, though a cube keeps a shear stress of about 1 GPa, and aged them: it put a vacancy (neutral, and +2) or a proton at each O, or a hydride beside each metal atom, relaxed, undid that and relaxed again, and kept any form that was over 0.04 eV lower with no O–O or metal–metal bond. A wider search can still find lower ones. A sputtered or ALD film isn't made so, and its structure may differ.", "known_errors": "An initial-state shift can have the wrong sign beside a defect: in our first 450 or so defects, r²SCAN's hole added 0.4 to 1.0 eV at a hydroxyl, and took 0.3 to 1.0 eV from a metal with trapped electrons, 0.2 ± 0.1 from a hydride's metal and 0.1 ± 0.2 from an O beside a vacancy. Beside a charged defect that was alone, with no free carriers, the shifts would be roughly 0.2 eV higher for each positive charge and lower for each negative one, which can be 100% of them, and that isn't added. The few drawn atoms leave the zero of the shifts with a hole unsure by about 0.04 eV, or 8% of a shift of 0.5 eV. In five defects' cells, a cutoff of 600 eV or four k-points moved r²SCAN's shifts by at most 0.01 eV, or 2% of their mean size. Between gases, such shifts were within about 5% of those of PySCF with all electrons, though each metal had only two or three gases. No larger cell was tried, and no second code has repeated a film.", "lab_check": "Against hydroxyls' measured O 1s shifts in eight crystalline hydroxides and oxyhydroxides, r²SCAN's were 14% (0.16 eV) off on average, mostly too small, which passes our bar of 25%. LAK's and HSE06's were 12% off. In amorphous InGaZnO₄, ZnGa₂O₄ and ZnAl₂O₄, seven separations of O 1s from a metal's line, less the same in that metal's own oxide, were 92% (0.23 eV) off in r²SCAN, which misses that bar, though the sources themselves scatter by 0.1 to 0.3 eV. The shifts of metal–metal bonds in GaSe and InSe had the right sign and were 33% too small, but are too few for a test. No shift at a vacancy or a hydride was checked.", "series": "XPS shifts: oxygen vacancies in amorphous In–Ga–Zn oxide (In:Ga:Zn = 2:1:1)", "cell": {"name": "cell 6, site 108", "atoms_with_no_defect": "In36 Ga18 Zn18 O99", "side_Å": 13.0, "film's_density_g/cm³": 6.1}, "charge": "+2", "metals_about_the_vacant_site_in_the_perfect_film": "InGaZn2", "atoms_within_4_Å_of_the_defect_or_described_below,_by_their_numbers_in_this_cell,_xyz_in_Å": "the vacant site: 0.00 0.00 0.00; O 138: -0.13 1.27 -1.25; Zn 57: -0.88 1.44 0.76; O 81: 0.42 -1.65 -0.82; Ga 41: -1.02 -0.61 -1.56; In 15: 0.85 -1.39 1.21; O 126: 0.10 0.56 2.09; Zn 54: 1.75 1.78 -0.96; O 162: -2.21 -1.67 -0.37; O 115: 2.26 2.04 0.95; O 95: -2.87 1.35 0.90; O 98: 2.83 -0.91 1.43; O 104: -2.71 0.32 -1.95; O 103: -0.32 -0.64 -3.34; O 167: -0.84 3.34 0.52; O 97: 0.12 -1.76 3.12; Zn 62: 1.73 1.64 2.78; Ga 50: -0.87 -0.26 3.58; In 21: -3.82 -0.28 -0.16; Zn 56: 3.71 0.73 0.71; In 19: -0.58 3.51 -1.57; O 134: 3.53 1.02 -1.29; O 141: 0.88 -3.65 1.21", "about_this_form": ["The film doesn't go back once this defect is undone, so its changes include a lasting rearrangement."], "atoms": [{"line": "O 1s of atom 126", "is": "the most changed O within 4 Å", "neighbours_(and_how_many_O_each_metal_has)": "Zn at 1.87 Å (4 O), Ga at 1.95 Å (5 O), Zn at 2.07 Å (4 O), In at 2.28 Å (5 O)", "from_the_defect_Å": 2.17, "in_the_perfect_film": "Ga at 1.84 Å (5 O), Zn at 1.87 Å (4 O), Zn at 1.89 Å (4 O)", "moved_from_there_Å": 0.85, "initial-state_shift_in_r²SCAN_eV": 0.37, "of_which_the_change_from_the_perfect_film_eV": 1.27, "shift_with_the_hole_eV": {"r²SCAN": 0.33, "LAK": 0.31, "HSE06": 0.32}}, {"line": "Zn 2p of atom 57", "is": "the most changed metal within 4 Å", "neighbours": "O at 1.87, 1.91, 1.99 and 2.15 Å; nearest metal Ga at 3.10 Å", "from_the_defect_Å": 1.85, "in_the_perfect_film": "O at 1.87, 1.95, 1.99 and 2.04 Å; nearest metal Zn at 2.95 Å", "moved_from_there_Å": 0.31, "initial-state_shift_in_r²SCAN_eV": 0.27, "of_which_the_change_from_the_perfect_film_eV": 0.71, "shift_with_the_hole_eV": {"r²SCAN": 0.24, "LAK": 0.24, "HSE06": 0.24}}], "other_atoms_within_4_Å": {"columns": "the atom (and its neighbours), its distance from the defect in Å, its initial-state shift in r²SCAN, and the change in that from the perfect film, in eV", "rows": ["O 138 (In2GaZn2, was In2GaZn) 1.79 0.88 1.05", "O 81 (In2Ga) 1.89 0.20 0.62", "Ga 41 (5 O) 1.96 0.66 0.33", "In 15 (5 O) 2.03 0.13 0.39", "Zn 54 (4 O) 2.68 0.39 0.28", "O 162 (InGa2) 2.79 0.11 0.06", "O 115 (InZn3) 3.19 -0.08 0.01", "O 95 (In3Zn) 3.30 0.45 0.18", "O 98 (InZn3) 3.30 0.24 0.15", "O 104 (InGa2) 3.35 0.17 -0.06", "O 103 (InGa2) 3.41 0.54 0.37", "O 167 (In2GaZn) 3.48 0.27 0.30", "O 97 (In2Ga) 3.58 -0.32 0.21", "Zn 62 (4 O) 3.66 -0.12 0.53", "Ga 50 (5 O) 3.69 -0.04 0.35", "In 21 (6 O) 3.83 0.11 -0.08", "Zn 56 (4 O) 3.84 -0.08 -0.06", "In 19 (5 O) 3.89 0.11 0.52", "O 134 (InZn3) 3.90 0.10 -0.07", "O 141 (In4) 3.95 -0.04 0.20"]}, "initial-state_shifts_in_r²SCAN_of_the_cell's_98_O": {"mean_change_from_the_perfect_film_of_the_13_within_4_Å_eV": 0.33, "greatest_eV": {"here": 0.88, "at_the_same_sites_in_the_perfect_film": 0.85}, "number_over_+0.8_eV": {"here": 2, "at_the_same_sites_in_the_perfect_film": 1}}, "rough_addition_to_the_shifts_beside_the_defect_if_it_were_alone,_with_no_background_or_free_carriers,_as_a_point_charge_in_the_film's_calculated_static_permittivity_eV": 0.37, "mean_seconds_for_one_hole_on_16_vCPUs,_with_the_last_two_starting_from_r²SCAN's_orbitals": {"the start in PBEsol": 252, "r²SCAN": 414, "LAK": 489, "HSE06": 2526}, "run_times": ["r²SCAN ground state, with core levels and field gradients, in VASP, 2 runs (170 to 171 atoms): 552 to 719 s each on 16 vCPUs (AMD EPYC).", "single points with a core hole in r²SCAN, then LAK, then HSE06, in VASP, 2 runs (170 atoms): 3,295 to 4,070 s each on 16 vCPUs (AMD EPYC, Intel Xeon).", "LAK ground state, with core levels and field gradients, in VASP (170 atoms): 1,058 s on 16 vCPUs (AMD EPYC).", "HSE06 ground state, with core levels and field gradients, in VASP (170 atoms): 3,634 s on 16 vCPUs (Intel Xeon)."]}